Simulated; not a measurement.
{"formula": "C6H12O4", "space_group": "P2/c", "property": "relaxed structure and formation energy", "method": {"name": "r²SCAN+rVV10", "program": "dft", "known_error": "On molecular and organic crystals with hydrogen in our tests, none with a Hubbard U, it put 14 formation energies 0.1 eV per atom below their measured enthalpies, and made volumes 5% too small, on average. Its competing phases and elements may have used any of our builds. Put on one zero, their energies agreed within 0.13 meV per atom in nine of ten, but about one magnetic run in fifty ended in another state."}, "notes": ["The hull is built from a list of measured and predicted phases of these elements, in the same method. Most of those were relaxed by a learned potential and then loosely by DFT, which in a few left the potential's cell as it was.", "The formation energy leaves out zero-point energy, which matters with so much hydrogen.", "The cohesive energy is relative to free atoms, and not to free molecules.", "An organic compound can lie far above the hull and still keep, since its bonds change only over high barriers.", "The groups are judged by their atoms' distances, and leave out bonds to metals.", "A label such as C1 counts that element's sites, in the structure's order.", "The formation energy is relative to graphite, H₂ molecules and O₂ molecules.", "In a crystal of molecules, the gap in r²SCAN+rVV10 was typically 35 to 45% narrower than by G₀W₀ in our tests."], "structure": {"cell": {"a": 5.782, "b": 5.79, "c": 10.318, "beta": 94.59}, "sites": [["C", "4g", 0.1647, 0.1662, 0.4849], ["C", "4g", 0.2483, 0.2291, 0.6228], ["C", "4g", 0.2837, 0.2995, 0.3832], ["H", "4g", 0.1603, 0.13, 0.6935], ["H", "4g", 0.2163, 0.4123, 0.6376], ["H", "4g", 0.2188, 0.2459, 0.2857], ["H", "4g", 0.2511, 0.4833, 0.3957], ["H", "4g", 0.4341, 0.1961, 0.6367], ["H", "4g", 0.47, 0.2678, 0.3971], ["O", "4g", 0.0772, 0.2108, 0.044], ["O", "4g", 0.2044, 0.0712, 0.9557]], "relaxed_in": "r²SCAN+rVV10", "before_relaxation": {"source": "a measured one from the Crystallography Open Database", "space_group": "P2/c", "cell": {"a": 5.919, "b": 5.924, "c": 10.582, "beta": 94.33}, "sites": [["C", "4g", 0.1614, 0.1631, 0.4847], ["C", "4g", 0.2425, 0.2269, 0.6195], ["C", "4g", 0.279, 0.2926, 0.3853], ["H", "4g", 0.168, 0.145, 0.679], ["H", "4g", 0.217, 0.391, 0.6309], ["H", "4g", 0.224, 0.248, 0.302], ["H", "4g", 0.257, 0.449, 0.395], ["H", "4g", 0.402, 0.199, 0.6327], ["H", "4g", 0.441, 0.27, 0.394], ["O", "4g", 0.075, 0.2066, 0.044], ["O", "4g", 0.2014, 0.0699, 0.9565]]}}, "values": {"formation_energy_eV_per_atom": -0.259, "energy_above_hull_meV_per_atom": 382, "cohesive_energy_eV_per_atom": 4.15, "band_gap_eV": 5.07, "gap_is_direct": false, "least_direct_gap_eV": 5.08, "density_g_per_cm3": 1.43, "volume_Å3_per_atom": 7.83, "magnetic_order": "none", "covalent_groups_of_non_metals_per_formula_unit": {"C6H12O4": 1}, "dimensions_of_bonding": 0, "is_polar": false, "nearest_neighbours_Å": {"C–H": 1.09, "C–O": 1.43}, "neighbours": {"C1": "2 O at 1.43 Å and 2 C at 1.51 Å", "C2 and C3": "3 H at 1.09 Å and 1 C at 1.51 Å", "H1, H2, H3, H4, H5 and H6": "1 C at 1.09 Å", "O1 and O2": "1 C at 1.43 Å and 1 O at 1.46 Å (C–O–O 108°)"}, "lowest_mixture_of_other_formulas": [{"formula": "H2O", "space_group": "R-3", "share_of_atoms": 0.545, "formation_energy_eV_per_atom": -1.067, "structure_is_from": "the Materials Project"}, {"formula": "CH4", "space_group": "I-43m", "share_of_atoms": 0.227, "formation_energy_eV_per_atom": -0.258, "structure_is_from": "the Materials Project"}, {"formula": "C", "share_of_atoms": 0.227}], "energy_above_that_mixture_meV_per_atom": 382}, "measured": ["Measured at 208 K: a = 5.919 Å, b = 5.924 Å, c = 10.582 Å and β = 94.33° (Gelalcha et al., Acta Crystallographica C, 2004; COD 2013765). The relaxed volume is 6.9% smaller. In the measured cell, the relaxed fractional coordinates put every atom but H within 0.06 Å of its measured place, and every H within 0.21 Å. A measured place of H is often rough, above all where it was found with X-rays, which hardly see H and put it too near the atom that it is bonded to.", "Measured: volume 8.41 Å³/atom (208 K, diffraction)."], "notes_on_the_results": {"notes": ["DFT reaches this structure both by itself and after a learned potential has taken the relaxation's first steps. No distortion of lower symmetry was looked for, except any that an order of spins or orbitals brings, so the crystal may be unstable against one.", "Its volume ends 7% smaller than in the measured structure from which it began. The calculation leaves out thermal and zero-point expansion.", "The strongest bonds, judged by their lengths, form separate C₆H₁₂O₄ groups, and the shortest contact between those is H–H at 2.27 Å. Between atoms other than H it is C–O at 3.45 Å.", "Another structure of this formula, a measured one (COD 5000204) in space group P2_1/c, made of separate C₃H₆O₂ molecules, lies 292 meV per atom below the crystal. That structure has a formation energy of −0.550 eV per atom and 8.2 Å³ per atom, and is listed with 44 atoms in its primitive cell. On its own mesh of k-points, that structure's gap is 5.5 eV in r²SCAN+rVV10.", "The relaxed crystal is itself among the listed phases, and the Materials Project or the COD lists a sample in its space group.", "No moments survive from a start with parallel spins.", "The band gap is indirect, from the zone-boundary point k = (0.5, 0, 0) to a point near k = (0.2, 0.13, −0.33). The least direct gap lies at the zone-boundary point k = (0.5, 0, 0). Here k is in the reciprocal axes of the conventional cell."]}, "run_times": {"relaxation_and_ground_state": ["The learned potential PET-MAD, first guess at the structure, which DFT may not use (44 atoms): 40 s on 4 vCPUs (AMD EPYC).", "r²SCAN+rVV10 single point, 2 runs (44 atoms, spin-polarised): 4 s (24 k-points) and 8 s (36 k-points) on 16 vCPUs.", "r²SCAN+rVV10 relaxation, 4 runs (44 atoms): from 10 s (18 k-points, 9 steps) to 16 s (24 k-points, 11 steps) on 16 vCPUs (Intel Xeon), summing to 49 s.", "r²SCAN+rVV10 single point with band energies, 2 runs (44 atoms, 36 k-points): 7 s (bands at 85 k-points) and 18 s (bands at 56 k-points) on 16 vCPUs.", "Together these used 26 vCPU-minutes."]}}